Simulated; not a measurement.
{"formula": "MgIn2VO6", "space_group": "P1", "property": "magnetic ordering temperature, exchange couplings and magnons", "method": {"name": "r²SCAN+U (U = 1 eV on V) fit to collinear orders' energies, with a classical Monte Carlo", "program": "The DFT code and UppASD 6.0.2", "known_error": "On oxides and fluorides with a U it was mostly too low, and came within a quarter of the measured ordering temperature for 7 of 9 in our first test but only 1 of 11 in a second, where it gave 0.1 to 2 times the measured one, and it was far too high for a ferromagnetic iodide."}, "notes": ["These values belong to the calculated collinear order, which may well not be the real one, and another order would have others.", "The couplings are from the energies of collinear orders, with the relaxed crystal held. 20 runs were made, in cells of up to 40 atoms. The k-meshes have 24 to 60 points.", "The Curie–Weiss temperature is much rougher than an ordering temperature, and can have the wrong sign where couplings compete.", "A coupling's neighbours are the number of such pairs that an atom of its first site has, on average.", "With the same couplings, quantum spins S would have mean-field and Curie–Weiss temperatures (S + 1)/S times as large as these classical ones.", "With a U the couplings and magnons may still be too strong. Classical spins order too low, which can hide that in the temperature.", "The remaining notes are on the crystal's structure and ground state.", "r²SCAN+U can choose the wrong magnetic order, or give one to a crystal that really has none.", "A U can give moments to a compound with one d electron that really has none, as it does the metal SrVO₃, and VO₂, whose ions really pair."], "caution": "The crystal's structure or ground state is in some doubt; see the notes after the results.", "structure": {"cell": {"a": 5.227, "b": 5.296, "c": 5.541, "alpha": 61.62, "beta": 89.63, "gamma": 60.68}, "sites": [["Mg", "1a", 0, 0, 0], ["In", "1a", 0.2897, 0.4306, 0.8494], ["In", "1a", 0.78, 0.4452, 0.3431], ["V", "1a", 0.4955, 0.0069, 0.4854], ["O", "1a", 0.1293, 0.5046, 0.1973], ["O", "1a", 0.2446, 0.9206, 0.6848], ["O", "1a", 0.3777, 0.9257, 0.1981], ["O", "1a", 0.6217, 0.1654, 0.6892], ["O", "1a", 0.7024, 0.1791, 0.2002], ["O", "1a", 0.8607, 0.5446, 0.6773]], "relaxed_in": "r²SCAN+U (U = 1 eV on V)", "starting_structure": "a calculated one from the Alexandria database"}, "values": {"curie_temperature_K": 6.4, "mean_field_temperature_K": 10, "curie_weiss_temperature_K": 10, "model_keeps_the_order": true, "magnon_bandwidth_meV": 9.4, "spin_wave_stiffness_meV_Å2": 12, "exchange_stiffness_pJ_per_m": 0.04, "mean_spins_with_what_they_induce_μB": {"V": 1.0}, "chief_couplings": [{"pair": "V–V", "distance_Å": 5.23, "neighbours": 2, "J_meV": 0.2}, {"pair": "V–V", "distance_Å": 5.3, "neighbours": 2, "J_meV": 0.7}, {"pair": "V–V", "distance_Å": 5.32, "neighbours": 2, "J_meV": 0.37}, {"pair": "V–V", "distance_Å": 5.55, "neighbours": 2, "J_meV": 0.08}, {"pair": "V–V", "distance_Å": 5.55, "neighbours": 2, "J_meV": 0.06}, {"pair": "V–V", "distance_Å": 5.61, "neighbours": 2, "J_meV": -0.09}, {"pair": "V–V", "distance_Å": 7.59, "neighbours": 2, "J_meV": 0.02}]}, "ground_state": {"method": "r²SCAN+U", "program": "dft", "energy_above_hull_meV_per_atom": 65, "magnetic_order": "ferromagnetic", "kind_of_order_is_decided_in_this_method": false}, "notes_on_the_results": {"notes": ["They are fitted to E = −Σ J e·e over pairs of unit vectors, so a positive J favours parallel spins. There are 7 couplings, out to 7.6 Å, which take in those of longer bonds. The fit misses the energies by 0.01 meV per spin, where those energies span 2.4 meV per spin.", "All of one atom's couplings add up to: V +2.69 meV.", "In the model this order is stable against every small turn, so no spiral, canting or other order lies lower.", "The magnons are from linear spin-wave theory without anisotropy. Their stiffness is the geometric mean of three principal values that run from 1.4 to 50 meV Å².", "The remaining notes are on the crystal's structure and ground state.", "The magnetic order is undecided, since the lowest states are too close to rank with confidence.", "The gap depends on the order: in r²SCAN+U and on the same k-points, another state, with opposed spins and no net moment, has a gap that is 0.15 eV wider."]}, "run_times": {"this_property": ["r²SCAN+U single point, 20 runs (spin-polarised): from 10 s (20 atoms, 48 k-points) to 36 s (40 atoms, 24 k-points) on 16 vCPUs (AMD EPYC), summing to 6.5 min.", "UppASD, classical Heisenberg Monte Carlo temperature scan with the model's ground state and spin waves (1 spin and 7 couplings per cell, supercells of some thousands of spins): 23 s on 16 vCPUs (AMD EPYC).", "Together these used 1.8 vCPU-hours."]}}